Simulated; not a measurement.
{"formula": "SmF3", "space_group": "Pnma", "property": "band gap", "method": {"name": "HSE06, without phonons or spin–orbit coupling", "program": "our DFT code"}, "notes": ["Real 4f levels can lie within the gap, and absorb light below it.", "The remaining notes are on the crystal's structure and ground state.", "Sm is calculated as trivalent, with its 4f electrons held in the core, so their moment and levels are left out. Its PAW file is pslibrary's, regenerated with an added f projector that was set by agreement with VASP.", "Sm's empty 4f level may really lie below the conduction band, and narrow the gap."], "structure": {"cell": {"a": 6.637, "b": 7.023, "c": 4.385}, "sites": [["Sm", "4c", 0.1318, 0.25, 0.0657], ["F", "4c", 0.4811, 0.25, 0.9241], ["F", "8d", 0.1652, 0.5647, 0.8922]], "relaxed_in": "r²SCAN", "starting_structure": "a measured one from the Crystallography Open Database"}, "values": {"band_gap_eV": 10.19, "gap_type": "direct", "valence_top_at": "Γ", "conduction_bottom_at": "Γ", "least_direct_gap_eV": 10.19}, "ground_state": {"method": "r²SCAN", "program": "our DFT code", "energy_above_hull_meV_per_atom": 0, "band_gap_eV": 8.75, "magnetic_order_without_4f_moments": "none"}, "notes_on_the_results": {"on_the_method": {"known_error": "In our tests on 19 halides to which it gave over 6 eV, HSE06 was 2 eV narrower than the measured gap on average."}}, "run_times": {"this_property": ["Our DFT code, HSE06 single point with band energies (16 atoms, 45 k-points, bands at 11 k-points): 2.0 min on 16 vCPUs (AMD EPYC)."]}}